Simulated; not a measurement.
{"formula": "C12H11CuIN3S2", "space_group": "P-1", "property": "band gap", "method": {"name": "HSE06, without phonons or spin–orbit coupling, but for the values that name the coupling", "program": "dft", "known_error": "In our tests on 80 compounds of Cu or Ag, HSE06 missed the measured gap by 0.35 eV on average, and was usually too narrow."}, "notes": ["The change that spin–orbit coupling makes to the gap is from HSE06 made self-consistent with it.", "Coordinates of k are in the reciprocal axes of the conventional cell.", "The remaining notes are on the crystal's structure and ground state.", "r²SCAN binds monovalent Cu in halides too weakly against divalent Cu and the metal, by 0.3 to 0.5 eV for each Cu atom in our tests against measurement. So it makes the real CuCl, CuBr and CuI unstable, and halides with less Cu too stable."], "structure": {"cell": {"a": 8.606, "b": 8.742, "c": 10.524, "alpha": 94.1, "beta": 97.37, "gamma": 106.29}, "sites": [["Cu", "2i", 0.0424, 0.4697, 0.1122], ["C", "2i", 0.0953, 0.8436, 0.7954], ["C", "2i", 0.1129, 0.6286, 0.6655], ["C", "2i", 0.1405, 0.9468, 0.7041], ["C", "2i", 0.157, 0.7221, 0.568], ["C", "2i", 0.1696, 0.8854, 0.587], ["C", "2i", 0.3232, 0.7287, 0.2587], ["C", "2i", 0.3542, 0.4767, 0.2617], ["C", "2i", 0.4342, 0.3007, 0.6214], ["C", "2i", 0.4404, 0.7624, 0.9801], ["C", "2i", 0.4725, 0.7978, 0.3366], ["C", "2i", 0.5031, 0.1801, 0.136], ["C", "2i", 0.4949, 0.4654, 0.6603], ["N", "2i", 0.0798, 0.686, 0.7777], ["N", "2i", 0.2629, 0.5709, 0.221], ["N", "2i", 0.4568, 0.1346, 0.2286], ["H", "2i", 0.0681, 0.8876, 0.8866], ["H", "2i", 0.1024, 0.5014, 0.6549], ["H", "2i", 0.1488, 0.0723, 0.7241], ["H", "2i", 0.1807, 0.6684, 0.4791], ["H", "2i", 0.2476, 0.8025, 0.2241], ["H", "2i", 0.3034, 0.3494, 0.2305], ["H", "2i", 0.3451, 0.647, 0.9569], ["H", "2i", 0.4282, 0.5486, 0.6309], ["H", "2i", 0.3887, 0.8479, 0.0272], ["H", "2i", 0.457, 0.2523, 0.9541], ["H", "2i", 0.4873, 0.0737, 0.6378], ["S", "2i", 0.2225, -0.0001, 0.4591], ["S", "2i", 0.2392, 0.2287, 0.5253], ["I", "2i", 0.1047, 0.3075, 0.9143]], "relaxed_in": "r²SCAN+rVV10", "starting_structure": "a measured one from the Crystallography Open Database"}, "values": {"band_gap_eV": 2.77, "gap_type": "indirect, but nearly direct", "valence_top_at": "Γ", "conduction_bottom_at": "zone-boundary point k = (−0.5, 0.5, 0.5)", "least_direct_gap_eV": 2.78, "least_direct_gap_at": "zone-boundary point k = (0.5, −0.5, 0)", "band_gap_with_spin_orbit_eV": 2.71, "least_direct_gap_with_spin_orbit_eV": 2.73}, "ground_state": {"method": "r²SCAN+rVV10", "program": "dft", "energy_above_hull_meV_per_atom": 252, "band_gap_eV": 1.55, "band_gap_with_spin_orbit_eV": 1.54, "magnetic_order": "none"}, "notes_on_the_results": {"notes": ["The remaining notes are on the crystal's structure and ground state.", "Its volume ends 5% smaller than in the measured structure from which it began. The calculation leaves out thermal and zero-point expansion."]}, "run_times": {"this_property": ["HSE06 single point with band energies, 2 runs (60 atoms): 30 s (8 k-points, bands at 2 k-points) and 36 s (12 k-points, bands at 6 k-points) on 32 vCPUs (AMD EPYC).", "HSE06+SOC single point with band energies (60 atoms, 8 k-points, bands at 2 k-points): 2.8 min on 32 vCPUs (AMD EPYC).", "Together these used 2.1 vCPU-hours."]}}